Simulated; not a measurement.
{"formula": "Mn2PdTe6", "space_group": "P-31m", "property": "magnetic moments under pressure", "method": {"name": "r²SCAN+rVV10, from cells of slightly less and more volume with the shape and atoms relaxed, at 0 K", "program": "dft", "known_error": "In our tests of r²SCAN on three strongly magnetic metals, the net moment's fall with pressure was within 12% of the measured one in two of them, but three times too small in YFe₂, and in 29 crystals whose d ln m/d ln V was 1 or more, another meta-GGA found no magnetic order in half, and typically differed by a factor of two in the rest."}, "notes": ["Its molecules, chains or layers are only weakly bound to one another, so the modulus, and any slope per GPa, is rough.", "The values leave out spin–orbit coupling.", "The remaining notes are on the crystal's structure and ground state.", "r²SCAN+rVV10 can give a metal moments that are too large, or that the real one lacks, and can choose the wrong order."], "values": {"log_moment_slope_with_log_volume": 0.6, "hydrostatic_bulk_modulus_GPa": 38.4}, "structure": {"cell": {"a": 6.879, "c": 5.649}, "sites": [["Mn", "2c", "1/3", "2/3", 0], ["Pd", "1a", 0, 0, 0], ["Te", "6k", 0.3333, 0, 0.2577]], "relaxed_in": "r²SCAN+rVV10", "starting_structure": "a calculated one from the Alexandria database"}, "ground_state": {"method": "r²SCAN+rVV10", "program": "dft", "energy_above_hull_meV_per_atom": 25, "magnetic_order": "ferromagnetic"}, "notes_on_the_results": {"notes": ["With 2% less and more volume (steps of 0.02 in ln V), and the shape and atoms relaxed, in the same magnetic order, the pressure changes by +0.83 and −0.70 GPa, which is a bulk modulus of 38.4 GPa. Each 1% of volume changes a by 0.18% and c by 0.64%.", "The integral of the spin density's size, which is 1.00 μB per atom, changes by −1.17% when squeezed and by +1.22% when stretched, so d ln m/d ln V is 0.60. The net moment changes by +0.004 and −0.017 μB per formula unit."]}, "run_times": {"this_property": ["r²SCAN+rVV10 relaxation in a fixed cell, 7 runs (9 atoms, 441 k-points, spin-polarised): from 18 s to 66 s (both of those: 3 steps) on 16 vCPUs, summing to 3.6 min."]}}